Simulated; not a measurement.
{"formula": "Tl2SnS3", "space_group": "C2/m", "property": "relaxed structure and ground state", "method": {"name": "rVV10", "program": "VASP 6.6.1", "in_general": "The crystal is relaxed with density functional theory in VASP, a plane-wave PAW code, using rVV10, a nonlocal van der Waals functional, with spin. DFT starts from a learned potential's guess (PET-MAD or PET-OMat) where that lies near the starting structure, and from the starting structure too where the guess goes far. A few collinear magnetic orders are tried wherever a moment survives, and the relaxation keeps the starting symmetry unless such an order lowers it. All this is at 0 K, for perfectly ordered crystals, without zero-point energy, spin–orbit coupling or a Hubbard U. VASP gives the energies, forces and stresses, and our own optimiser moves the atoms and the cell, with the stress corrected for the finite cutoff.", "caveats": ["Spin–orbit coupling, which is left out, may narrow or close this gap. In our tests on 202 insulators with thallium, pooled over methods from PBE and r²SCAN to hybrids and G₀W₀, it took 0.15 eV off the gap in the median, and up to 1.0."]}, "structure": {"cell": {"a": 23.039, "b": 3.935, "c": 7.468, "beta": 93.85}, "sites": [["Tl", "4i", 0.0071, 0, 0.2542], ["Tl", "4i", 0.1632, 0, 0.7903], ["Sn", "4i", 0.3484, 0, 0.7205], ["S", "4i", 0.2195, 0, 0.2802], ["S", "4i", 0.4092, 0, 0.4712], ["S", "4i", 0.4137, 0, 0.9871]], "relaxed_in": "rVV10", "starting_structure": "a measured one from the Crystallography Open Database", "before_relaxation": {"space_group": "C2/m", "cell": {"a": 23.052, "b": 3.837, "c": 7.386, "beta": 94.04}, "sites": [["Tl", "4i", 0.0059, 0, 0.2525], ["Tl", "4i", 0.1636, 0, 0.7875], ["Sn", "4i", 0.3509, 0, 0.7188], ["S", "4i", 0.2141, 0, 0.288], ["S", "4i", 0.4106, 0, 0.472], ["S", "4i", 0.413, 0, 0.9884]]}}, "values": {"volume_Å3_per_atom": 28.15, "density_g_per_cm3": 6.13, "formation_energy_eV_per_atom": -0.438, "band_gap_eV": 0.65, "least_direct_gap_eV": 0.65, "magnetic_order": "none"}, "measured": ["Measured at an unlisted temperature: a = 23.052 Å, b = 3.837 Å, c = 7.386 Å and β = 94.04° (Monatshefte für Chemie 115, 1133, 1984; COD 1540278). The relaxed volume is 3.7% larger. In the measured cell, the relaxed fractional coordinates put every atom within 0.15 Å of its measured place."], "notes_on_the_results": {"notes": ["Relaxed Tl₂SnS₃: space group C2/m, 12 atoms in the primitive cell, 28.15 Å³ per atom, 6.13 g/cm³", "Neighbours: Tl1 has 8 S at 3.30 to 3.48 Å and 2 Tl at 3.71 and 3.79 Å [TlS₈ cube]. Tl2 has 7 S at 3.17 to 3.80 Å [1 more S at 4.11 Å]. Sn has 4 S (1 at 2.40, 1 at 2.41 and 2 at 2.51 Å) [SnS₄ tetrahedron, angles 103 to 113°]. S1 has 2 Sn at 2.51 Å (103° apart) and 3 Tl (2 at 3.41 and 1 at 3.80 Å). S2 has 1 Sn at 2.40 Å and 6 Tl (2 at 3.17, 2 at 3.36 and 2 at 3.48 Å). S3 has 1 Sn at 2.41 Å and 6 Tl (2 at 3.19, 2 at 3.30 and 2 at 3.45 Å). The shortest Tl–Sn distance is 3.86 Å and Sn–Sn 3.93 Å.", "Formation energy: −0.438 eV per atom, from hcp Tl (space group P6_3/mmc), grey Sn (space group Fd-3m) and orthorhombic S₈ (space group Fddd).", "Magnetism: no moments survive from a start with parallel spins.", "Band gap (rVV10): 0.65 eV, direct, at Γ. Spin–orbit coupling, which is left out, may narrow or close this gap. In our tests on 202 insulators with thallium, pooled over methods from PBE and r²SCAN to hybrids and G₀W₀, it took 0.15 eV off the gap in the median, and up to 1.0."]}, "run_times": {"this_calculation": ["VASP, rVV10 single point (12 atoms, 25 k-points, spin-polarised, light settings): 98 s on 16 vCPUs (Intel Xeon).", "The learned potential PET-OMat, finite-difference Hessian to precondition DFT's relaxation, 2 runs (12 atoms): 9 to 11 s each on 4 vCPUs (AMD EPYC).", "VASP, rVV10 relaxation, 2 runs (12 atoms): 6.3 min (60 k-points, 3 steps) and 13 min (36 k-points, 9 steps) on 16 vCPUs (AMD EPYC).", "VASP, rVV10 single point with band energies (12 atoms, 60 k-points, bands at 145 k-points): 6.8 min on 16 vCPUs (Intel Xeon).", "Together these used 7.3 vCPU-hours."]}}